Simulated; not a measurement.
{"material": "amorphous Ga₀.₆Hf₀.₄O₁.₇ on Si", "family": "amorphous insulators on silicon, germanium and other cubic channels", "design": {"channel": "Si", "host": "Ga", "guest": "Hf", "share": 0.4, "nitrogen": 0}, "what": "one periodic stack of amorphous Ga₀.₆Hf₀.₄O₁.₇ and Si(001), with two interfaces", "formula": "Ga28Hf19O96Si88", "method": "A stack is periodic, with two abrupt interfaces on Si(001), and has no native oxide, interlayer, hydrogen or fixed charge. The insulator has just enough extra anions to take the electrons of the faces' cut bonds. The insulator was melted and quenched between the faces by the learned potential PET-MAD, with every mass set to 25 u, under restraints that keep the channel whole, its back bonds free of anions, the anions apart and the film unpolarised. Then r²SCAN relaxed it for up to about eight steps at one k-point, with the channel's inner planes held, and lined up the two sides by the potentials at their atoms. The insulator's edges are medians over 6 cells of the glass alone, which PET-MAD quenched and r²SCAN relaxed. They are from PBE0 with 1/ε∞ of exact exchange, in one snapshot of PET-MAD's zero-point and 300 K vibrations. The channel's edges are HSE06's at r²SCAN's lattice, with the valence edge raised as spin–orbit coupling raises r²SCAN's. The code is our DFT code, but for the channel's lattice and spin–orbit shift and the glass's ε∞, which are VASP's.", "check_against_measurements": {"summary": "This method failed its check, against internal photoemission from one group on 12 channels and photoemission from seven groups on silicon. Between channels, a change in the insulator's conduction edge over the channel's valence edge was 0.68 eV off (root mean square), where 0.5 was allowed and predicting no change gives 0.70. A change of insulator was 0.69 eV off for electrons, against 0.64, and 0.87 for holes, against 0.92. Without silica, both were about twice as far off as predicting no change. Against internal photoemission, the conduction edges of insulators other than silica lay 0.5 eV too low on silicon, on average, and 0.5 eV too high on germanium. Barriers for holes were 0.7 eV too high on average, and Al₂O₃'s and HfO₂'s on silicon 0.9 to 2.3 eV too high. Nine of the alloy channels weren't compared, SiGe among them. The channel's gap, which the barrier for electrons subtracts, is unchecked, as are the density, the permittivity and the bonds.", "properties": {}}, "caveats": ["The potential feels no long-range field, and it sets where the ions near the interface end up, and so the interface's dipole. Melting eight pairs again in r²SCAN moved their mean barriers by up to 0.7 eV, and the standard errors leave that out.", "A stack has a gap if r²SCAN gives it over 0.3 eV at its one k-point. The others are averaged in, and the mean is unsound if they are the majority.", "By our own rule, a cell is partly crystallised if its cations' strongest Bragg peak is over half a perfect crystal's. Glassy ones have 0.15 to 0.4 of it, and some lie between.", "The hybrid's gaps of these glasses can miss those of real films by about 2 eV either way. Silica's is 9.9 eV against a measured 8.9 (Afanas'ev and Stesmans, 2000)."], "this_stack": {"electron_barrier_ev": -0.005, "hole_barrier_ev": 4.217, "r2scan_gap_at_one_k_point_ev": 0.335}, "mean_of_all_stacks": {"electron_barrier_ev": null, "hole_barrier_ev": null, "percent_with_a_gap": 20.0}, "partly_crystallised": false, "strongest_bragg_peak_of_the_cations": 0.18, "mean_atom_of_the_channel_faces": {"bonds_to_insulator_anions": 2.0, "bonds_to_insulator_cations": 0.0, "bonds_along_the_face": 0.0, "share_with_under_four_bonds": 0.0}, "largest_force_left_ev_angstrom": 0.1, "quench_ps": 14.4, "structure_from_learned_potential": {"lattice_angstrom": [[10.88, 0.0, 0.0], [0.0, 10.88, 0.0], [0.0, 0.0, 32.168]], "sites_fractional": [["Si", 0.9719, 0.974, 0.429], ["Si", 0.2621, 0.2725, 0.4255], ["Si", 0.9692, 0.4854, 0.4165], ["Si", 0.2573, 0.7691, 0.4308], ["Si", 0.4647, 0.9781, 0.4293], ["Si", 0.7653, 0.2754, 0.4201], ["Si", 0.483, 0.4716, 0.4237], ["Si", 0.7756, 0.7628, 0.4184], ["Si", 0.1216, 0.3741, 0.381], ["Si", 0.3665, 0.1214, 0.384], ["Si", 0.1214, 0.8756, 0.3848], ["Si", 0.3724, 0.6277, 0.3867], ["Si", 0.6218, 0.3748, 0.3776], ["Si", 0.8717, 0.1195, 0.384], ["Si", 0.6183, 0.8772, 0.3853], ["Si", 0.8762, 0.6299, 0.3734], ["Si", 0.998, 0.2446, 0.3396], ["Si", 0.2454, 0.9989, 0.34], ["Si", 0.0076, 0.7549, 0.337], ["Si", 0.2503, 0.5027, 0.3404], ["Si", 0.4952, 0.2434, 0.339], ["Si", 0.7446, 0.999, 0.3403], ["Si", 0.4985, 0.7487, 0.3412], ["Si", 0.7464, 0.5001, 0.3361], ["Si", 0.125, 0.125, 0.2959], ["Si", 0.375, 0.375, 0.2959], ["Si", 0.125, 0.625, 0.2959], ["Si", 0.375, 0.875, 0.2959], ["Si", 0.625, 0.125, 0.2959], ["Si", 0.875, 0.375, 0.2959], ["Si", 0.625, 0.625, 0.2959], ["Si", 0.875, 0.875, 0.2959], ["Si", 0.0, 0.0, 0.2537], ["Si", 0.25, 0.25, 0.2537], ["Si", 0.0, 0.5, 0.2537], ["Si", 0.25, 0.75, 0.2537], ["Si", 0.5, 0.0, 0.2537], ["Si", 0.75, 0.25, 0.2537], ["Si", 0.5, 0.5, 0.2537], ["Si", 0.75, 0.75, 0.2537], ["Si", 0.125, 0.375, 0.2114], ["Si", 0.375, 0.125, 0.2114], ["Si", 0.125, 0.875, 0.2114], ["Si", 0.375, 0.625, 0.2114], ["Si", 0.625, 0.375, 0.2114], ["Si", 0.875, 0.125, 0.2114], ["Si", 0.625, 0.875, 0.2114], ["Si", 0.875, 0.625, 0.2114], ["Si", 0.0, 0.25, 0.1691], ["Si", 0.25, 0.0, 0.1691], ["Si", 0.0, 0.75, 0.1691], ["Si", 0.25, 0.5, 0.1691], ["Si", 0.5, 0.25, 0.1691], ["Si", 0.75, 0.0, 0.1691], ["Si", 0.5, 0.75, 0.1691], ["Si", 0.75, 0.5, 0.1691], ["Si", 0.125, 0.125, 0.1268], ["Si", 0.375, 0.375, 0.1268], ["Si", 0.125, 0.625, 0.1268], ["Si", 0.375, 0.875, 0.1268], ["Si", 0.625, 0.125, 0.1268], ["Si", 0.875, 0.375, 0.1268], ["Si", 0.625, 0.625, 0.1268], ["Si", 0.875, 0.875, 0.1268], ["Si", 0.0003, 0.0024, 0.0824], ["Si", 0.2527, 0.2455, 0.0845], ["Si", 0.0037, 0.502, 0.0847], ["Si", 0.2517, 0.7462, 0.0817], ["Si", 0.5033, 0.9995, 0.0849], ["Si", 0.7529, 0.2451, 0.0844], ["Si", 0.4966, 0.5065, 0.0844], ["Si", 0.7524, 0.7469, 0.084], ["Si", 0.13, 0.375, 0.0439], ["Si", 0.3869, 0.1282, 0.0419], ["Si", 0.1291, 0.8776, 0.0402], ["Si", 0.3789, 0.6233, 0.0357], ["Si", 0.6268, 0.3786, 0.0474], ["Si", 0.8755, 0.1265, 0.0375], ["Si", 0.6257, 0.8723, 0.0426], ["Si", 0.8853, 0.6297, 0.0411], ["Si", 0.9831, 0.2827, 0.9996], ["Si", 0.2832, 0.9815, 0.0021], ["Si", 0.982, 0.7805, 0.9966], ["Si", 0.2737, 0.4662, 0.9975], ["Si", 0.4975, 0.2762, 0.0011], ["Si", 0.7606, 0.9783, 0.9984], ["Si", 0.4917, 0.7729, 0.9947], ["Si", 0.7688, 0.4814, 0.0062], ["O", 0.238, 0.0409, 0.9585], ["Hf", 0.8218, 0.1348, 0.69], ["Hf", 0.9326, 0.9712, 0.6134], ["O", 0.0774, 0.9627, 0.5698], ["O", 0.843, 0.9572, 0.6686], ["Hf", 0.6928, 0.213, 0.913], ["Ga", 0.1216, 0.327, 0.8218], ["Ga", 0.3859, 0.257, 0.7935], ["O", 0.0542, 0.6292, 0.7142], ["O", 0.5374, 0.4792, 0.4705], ["O", 0.0265, 0.2909, 0.8684], ["O", 0.4248, 0.3566, 0.6691], ["O", 0.8008, 0.7975, 0.784], ["O", 0.2226, 0.2422, 0.4728], ["O", 0.3851, 0.368, 0.9866], ["Hf", 0.9906, 0.1125, 0.8637], ["O", 0.5906, 0.4602, 0.7629], ["Ga", 0.7716, 0.7487, 0.8381], ["Hf", 0.9895, 0.0247, 0.7656], ["O", 0.6087, 0.915, 0.7006], ["O", 0.431, 0.666, 0.5704], ["O", 0.0218, 0.1263, 0.7106], ["Ga", 0.4698, 0.8318, 0.5809], ["O", 0.3395, 0.5491, 0.7363], ["Hf", 0.0757, 0.6198, 0.5094], ["Ga", 0.4853, 0.094, 0.5237], ["O", 0.0066, 0.8526, 0.7364], ["O", 0.6757, 0.7691, 0.5292], ["O", 0.8065, 0.0294, 0.7439], ["Ga", 0.6621, 0.6024, 0.7352], ["O", 0.4355, 0.9394, 0.8901], ["O", 0.3408, 0.5645, 0.6359], ["Ga", 0.4889, 0.1931, 0.677], ["O", 0.5635, 0.7179, 0.7611], ["O", 0.3624, 0.0751, 0.6876], ["Hf", 0.0824, 0.4146, 0.9158], ["O", 0.0513, 0.9332, 0.8158], ["O", 0.6922, 0.5947, 0.846], ["O", 0.8722, 0.8628, 0.4407], ["O", 0.7705, 0.7188, 0.7045], ["O", 0.8642, 0.374, 0.9902], ["Ga", 0.9027, 0.7099, 0.7418], ["Ga", 0.6301, 0.3616, 0.4961], ["Hf", 0.0428, 0.28, 0.6045], ["O", 0.2, 0.4974, 0.9553], ["O", 0.6944, 0.0013, 0.9528], ["O", 0.3691, 0.1068, 0.8216], ["O", 0.5555, 0.7576, 0.9477], ["O", 0.3838, 0.8768, 0.987], ["O", 0.2495, 0.3575, 0.7857], ["O", 0.825, 0.2636, 0.7381], ["Ga", 0.2926, 0.9983, 0.9088], ["O", 0.5407, 0.7832, 0.631], ["O", 0.8699, 0.3799, 0.4291], ["O", 0.7614, 0.7475, 0.9012], ["O", 0.2127, 0.0407, 0.7503], ["O", 0.7573, 0.3244, 0.8105], ["O", 0.3636, 0.8718, 0.4428], ["O", 0.612, 0.0716, 0.789], ["Ga", 0.2717, 0.422, 0.6575], ["O", 0.0812, 0.851, 0.6438], ["Hf", 0.3716, 0.7155, 0.7782], ["O", 0.2663, 0.8408, 0.8185], ["O", 0.4179, 0.599, 0.8211], ["Ga", 0.7239, 0.9142, 0.5491], ["O", 0.6736, 0.3862, 0.8901], ["O", 0.1669, 0.4168, 0.6124], ["O", 0.0229, 0.4166, 0.7832], ["O", 0.7067, 0.2458, 0.4651], ["Hf", 0.6415, 0.5691, 0.9102], ["O", 0.8566, 0.0284, 0.5509], ["O", 0.4617, 0.1768, 0.6168], ["O", 0.1766, 0.3601, 0.701], ["O", 0.5106, 0.0438, 0.4715], ["O", 0.0039, 0.5482, 0.4604], ["O", 0.1725, 0.6443, 0.7903], ["Hf", 0.6423, 0.8952, 0.7594], ["Hf", 0.6199, 0.4383, 0.8241], ["Hf", 0.2844, 0.55, 0.5748], ["O", 0.82, 0.5573, 0.7575], ["O", 0.9031, 0.6237, 0.54], ["Ga", 0.5021, 0.3105, 0.5831], ["O", 0.9445, 0.5247, 0.9114], ["O", 0.1649, 0.6945, 0.5664], ["Hf", 0.7882, 0.5149, 0.5826], ["O", 0.1885, 0.1663, 0.636], ["O", 0.4379, 0.2637, 0.7393], ["O", 0.5824, 0.2328, 0.9625], ["O", 0.4613, 0.3502, 0.8355], ["O", 0.3708, 0.3735, 0.4287], ["Ga", 0.8617, 0.399, 0.7694], ["O", 0.2789, 0.8017, 0.7179], ["O", 0.9603, 0.7293, 0.8516], ["O", 0.9033, 0.3949, 0.6034], ["O", 0.6968, 0.538, 0.9669], ["O", 0.4489, 0.9062, 0.772], ["O", 0.0801, 0.2163, 0.5477], ["O", 0.5555, 0.967, 0.5574], ["Ga", 0.3178, 0.0937, 0.6026], ["O", 0.026, 0.0275, 0.4726], ["O", 0.7851, 0.8683, 0.6014], ["O", 0.8587, 0.1418, 0.9049], ["Ga", 0.3501, 0.9537, 0.7283], ["Hf", 0.5358, 0.5918, 0.6306], ["O", 0.8763, 0.0926, 0.8153], ["Ga", 0.9326, 0.6899, 0.9072], ["O", 0.1003, 0.156, 0.8066], ["Ga", 0.0107, 0.0621, 0.5263], ["O", 0.6538, 0.178, 0.6782], ["O", 0.3251, 0.9184, 0.5985], ["Ga", 0.1736, 0.8411, 0.5941], ["O", 0.1694, 0.0373, 0.8749], ["Ga", 0.3655, 0.4881, 0.8598], ["Ga", 0.2208, 0.0144, 0.8154], ["O", 0.0247, 0.7486, 0.9497], ["Ga", 0.5164, 0.0217, 0.8352], ["O", 0.9269, 0.1516, 0.6313], ["Ga", 0.7525, 0.1647, 0.7842], ["O", 0.2092, 0.4326, 0.867], ["O", 0.189, 0.7226, 0.4734], ["O", 0.734, 0.659, 0.4513], ["O", 0.6329, 0.8703, 0.8448], ["O", 0.6026, 0.4403, 0.5991], ["Ga", 0.1192, 0.7863, 0.6981], ["O", 0.4712, 0.5364, 0.9012], ["O", 0.0513, 0.2738, 0.955], ["Hf", 0.162, 0.5056, 0.7497], ["O", 0.7231, 0.6338, 0.6236], ["Hf", 0.1945, 0.172, 0.7016], ["Hf", 0.6159, 0.8959, 0.9081], ["Ga", 0.1044, 0.7714, 0.8213], ["O", 0.5669, 0.2447, 0.5346], ["O", 0.5652, 0.5514, 0.6898], ["Ga", 0.7557, 0.6426, 0.5054], ["O", 0.1719, 0.4761, 0.5273], ["O", 0.3273, 0.1341, 0.5455], ["O", 0.8694, 0.8783, 0.9902], ["O", 0.3601, 0.3802, 0.5596], ["Hf", 0.7077, 0.8227, 0.6585], ["Ga", 0.4645, 0.4332, 0.7232], ["O", 0.6076, 0.0917, 0.8795], ["O", 0.7201, 0.4806, 0.5252], ["Ga", 0.2412, 0.2877, 0.5262]]}, "structure_after_r2scan": {"lattice_angstrom": [[10.88, 0.0, 0.0], [0.0, 10.88, 0.0], [0.0, 0.0, 32.168]], "sites_fractional": [["Si", 0.9717, 0.9745, 0.4273], ["Si", 0.2621, 0.2729, 0.4242], ["Si", 0.9682, 0.4854, 0.4157], ["Si", 0.2573, 0.769, 0.4296], ["Si", 0.4636, 0.9777, 0.4281], ["Si", 0.7647, 0.276, 0.4193], ["Si", 0.4823, 0.4711, 0.4227], ["Si", 0.7742, 0.7649, 0.4172], ["Si", 0.1218, 0.376, 0.3809], ["Si", 0.3654, 0.1212, 0.3837], ["Si", 0.1212, 0.8751, 0.3844], ["Si", 0.3717, 0.6271, 0.3867], ["Si", 0.6211, 0.3751, 0.3772], ["Si", 0.8713, 0.1206, 0.3837], ["Si", 0.6168, 0.8783, 0.3849], ["Si", 0.8751, 0.6303, 0.3732], ["Si", 0.9985, 0.2454, 0.3394], ["Si", 0.2453, 0.9982, 0.3395], ["Si", 0.0069, 0.7545, 0.3366], ["Si", 0.2506, 0.5027, 0.3399], ["Si", 0.4947, 0.2434, 0.3387], ["Si", 0.7449, 0.999, 0.34], ["Si", 0.4981, 0.7484, 0.3409], ["Si", 0.7464, 0.4997, 0.3358], ["Si", 0.125, 0.125, 0.2959], ["Si", 0.375, 0.375, 0.2959], ["Si", 0.125, 0.625, 0.2959], ["Si", 0.375, 0.875, 0.2959], ["Si", 0.625, 0.125, 0.2959], ["Si", 0.875, 0.375, 0.2959], ["Si", 0.625, 0.625, 0.2959], ["Si", 0.875, 0.875, 0.2959], ["Si", 0.0, 0.0, 0.2537], ["Si", 0.25, 0.25, 0.2537], ["Si", 0.0, 0.5, 0.2537], ["Si", 0.25, 0.75, 0.2537], ["Si", 0.5, 0.0, 0.2537], ["Si", 0.75, 0.25, 0.2537], ["Si", 0.5, 0.5, 0.2537], ["Si", 0.75, 0.75, 0.2537], ["Si", 0.125, 0.375, 0.2114], ["Si", 0.375, 0.125, 0.2114], ["Si", 0.125, 0.875, 0.2114], ["Si", 0.375, 0.625, 0.2114], ["Si", 0.625, 0.375, 0.2114], ["Si", 0.875, 0.125, 0.2114], ["Si", 0.625, 0.875, 0.2114], ["Si", 0.875, 0.625, 0.2114], ["Si", 0.0, 0.25, 0.1691], ["Si", 0.25, 0.0, 0.1691], ["Si", 0.0, 0.75, 0.1691], ["Si", 0.25, 0.5, 0.1691], ["Si", 0.5, 0.25, 0.1691], ["Si", 0.75, 0.0, 0.1691], ["Si", 0.5, 0.75, 0.1691], ["Si", 0.75, 0.5, 0.1691], ["Si", 0.125, 0.125, 0.1268], ["Si", 0.375, 0.375, 0.1268], ["Si", 0.125, 0.625, 0.1268], ["Si", 0.375, 0.875, 0.1268], ["Si", 0.625, 0.125, 0.1268], ["Si", 0.875, 0.375, 0.1268], ["Si", 0.625, 0.625, 0.1268], ["Si", 0.875, 0.875, 0.1268], ["Si", 0.0004, 0.0021, 0.0825], ["Si", 0.2515, 0.2463, 0.0844], ["Si", 0.0039, 0.5019, 0.0844], ["Si", 0.2519, 0.7462, 0.0819], ["Si", 0.5028, 0.9993, 0.0848], ["Si", 0.7524, 0.2456, 0.0845], ["Si", 0.4967, 0.5063, 0.0844], ["Si", 0.7526, 0.7466, 0.084], ["Si", 0.1284, 0.3745, 0.043], ["Si", 0.3856, 0.1282, 0.042], ["Si", 0.1289, 0.8769, 0.0402], ["Si", 0.3773, 0.6227, 0.0352], ["Si", 0.6261, 0.3784, 0.0472], ["Si", 0.8751, 0.1267, 0.0375], ["Si", 0.6255, 0.8718, 0.0424], ["Si", 0.8851, 0.6296, 0.0407], ["Si", 0.9808, 0.2824, 0.9992], ["Si", 0.2823, 0.9815, 0.0025], ["Si", 0.9817, 0.7811, 0.9969], ["Si", 0.2724, 0.4656, 0.997], ["Si", 0.4948, 0.2765, 0.0018], ["Si", 0.7619, 0.9774, 0.9992], ["Si", 0.4892, 0.7744, 0.9953], ["Si", 0.7687, 0.4808, 0.0065], ["O", 0.2326, 0.0407, 0.9588], ["Hf", 0.8201, 0.1375, 0.6886], ["Hf", 0.9305, 0.9733, 0.6122], ["O", 0.077, 0.9654, 0.5692], ["O", 0.8407, 0.9599, 0.6674], ["Hf", 0.6938, 0.2156, 0.9152], ["Ga", 0.1222, 0.3287, 0.8215], ["Ga", 0.3875, 0.2624, 0.7936], ["O", 0.0523, 0.6301, 0.7126], ["O", 0.5399, 0.4831, 0.4693], ["O", 0.0245, 0.291, 0.8673], ["O", 0.422, 0.3603, 0.6713], ["O", 0.7967, 0.799, 0.7843], ["O", 0.218, 0.2421, 0.4715], ["O", 0.3834, 0.3673, 0.9856], ["Hf", 0.9896, 0.113, 0.8631], ["O", 0.5886, 0.4701, 0.7664], ["Ga", 0.7688, 0.7539, 0.8391], ["Hf", 0.9896, 0.0276, 0.7645], ["O", 0.6071, 0.9187, 0.6999], ["O", 0.4293, 0.6671, 0.5704], ["O", 0.0168, 0.1327, 0.7096], ["Ga", 0.4713, 0.8321, 0.58], ["O", 0.3369, 0.5527, 0.737], ["Hf", 0.0736, 0.6212, 0.5081], ["Ga", 0.4839, 0.0959, 0.5222], ["O", 0.0033, 0.8539, 0.7357], ["O", 0.6696, 0.7669, 0.5314], ["O", 0.8047, 0.0321, 0.7426], ["Ga", 0.6604, 0.6056, 0.737], ["O", 0.4349, 0.9444, 0.8898], ["O", 0.3406, 0.5647, 0.6356], ["Ga", 0.488, 0.199, 0.6773], ["O", 0.5591, 0.7224, 0.761], ["O", 0.3612, 0.0832, 0.6886], ["Hf", 0.0796, 0.4146, 0.9157], ["O", 0.0458, 0.9377, 0.8159], ["O", 0.6892, 0.5999, 0.8469], ["O", 0.8709, 0.8647, 0.4393], ["O", 0.7665, 0.724, 0.7053], ["O", 0.8615, 0.3731, 0.9884], ["Ga", 0.8998, 0.7125, 0.7417], ["Ga", 0.6292, 0.3628, 0.4947], ["Hf", 0.0409, 0.2825, 0.6028], ["O", 0.1999, 0.4955, 0.9539], ["O", 0.6938, 0.0044, 0.9533], ["O", 0.3707, 0.1105, 0.8205], ["O", 0.554, 0.756, 0.9472], ["O", 0.3839, 0.8796, 0.9845], ["O", 0.2492, 0.359, 0.7843], ["O", 0.8197, 0.2681, 0.7365], ["Ga", 0.2916, 0.9994, 0.9099], ["O", 0.539, 0.785, 0.6308], ["O", 0.8688, 0.3808, 0.4288], ["O", 0.7602, 0.7529, 0.9019], ["O", 0.205, 0.0411, 0.748], ["O", 0.7573, 0.3267, 0.8099], ["O", 0.3629, 0.8717, 0.4423], ["O", 0.6129, 0.0718, 0.7896], ["Ga", 0.271, 0.4241, 0.6575], ["O", 0.0789, 0.8527, 0.6428], ["Hf", 0.3672, 0.7212, 0.7778], ["O", 0.261, 0.847, 0.8173], ["O", 0.4018, 0.6114, 0.8227], ["Ga", 0.722, 0.9144, 0.5485], ["O", 0.6743, 0.387, 0.8907], ["O", 0.1674, 0.4164, 0.6121], ["O", 0.0222, 0.4167, 0.7824], ["O", 0.7071, 0.246, 0.4648], ["Hf", 0.6381, 0.5792, 0.9121], ["O", 0.8564, 0.0265, 0.55], ["O", 0.4567, 0.1837, 0.6168], ["O", 0.1731, 0.3628, 0.7002], ["O", 0.5112, 0.0424, 0.4707], ["O", 0.0027, 0.5482, 0.4601], ["O", 0.1635, 0.6514, 0.7888], ["Hf", 0.6394, 0.8982, 0.7586], ["Hf", 0.6235, 0.4381, 0.8281], ["Hf", 0.2829, 0.5518, 0.5743], ["O", 0.821, 0.5595, 0.7568], ["O", 0.8988, 0.6269, 0.5396], ["Ga", 0.5004, 0.3134, 0.5815], ["O", 0.9434, 0.5271, 0.9105], ["O", 0.1625, 0.6958, 0.5663], ["Hf", 0.7879, 0.5206, 0.5817], ["O", 0.1863, 0.1654, 0.635], ["O", 0.4528, 0.2691, 0.7413], ["O", 0.5786, 0.2327, 0.9626], ["O", 0.4586, 0.3579, 0.8355], ["O", 0.3742, 0.3696, 0.4305], ["Ga", 0.8601, 0.4007, 0.769], ["O", 0.2751, 0.8049, 0.7166], ["O", 0.9575, 0.7343, 0.8524], ["O", 0.9035, 0.3988, 0.6005], ["O", 0.6968, 0.5388, 0.9668], ["O", 0.4456, 0.9105, 0.7703], ["O", 0.0776, 0.218, 0.5467], ["O", 0.5545, 0.9695, 0.557], ["Ga", 0.3169, 0.0966, 0.6011], ["O", 0.0258, 0.0259, 0.4716], ["O", 0.7831, 0.8693, 0.6009], ["O", 0.8575, 0.1373, 0.9033], ["Ga", 0.3456, 0.9571, 0.7273], ["Hf", 0.5347, 0.5929, 0.6314], ["O", 0.8793, 0.1026, 0.8129], ["Ga", 0.9318, 0.6925, 0.9082], ["O", 0.1049, 0.158, 0.8059], ["Ga", 0.0102, 0.063, 0.5249], ["O", 0.6521, 0.1798, 0.6761], ["O", 0.3252, 0.9209, 0.5973], ["Ga", 0.1733, 0.8436, 0.5933], ["O", 0.1708, 0.0402, 0.8747], ["Ga", 0.3617, 0.4926, 0.8603], ["Ga", 0.2202, 0.02, 0.8161], ["O", 0.0278, 0.7492, 0.9498], ["Ga", 0.5176, 0.028, 0.8367], ["O", 0.9251, 0.1543, 0.6298], ["Ga", 0.7506, 0.168, 0.7827], ["O", 0.2061, 0.4326, 0.866], ["O", 0.1889, 0.7216, 0.4726], ["O", 0.7319, 0.6639, 0.4512], ["O", 0.6325, 0.876, 0.8461], ["O", 0.5988, 0.4427, 0.5994], ["Ga", 0.1155, 0.7872, 0.6973], ["O", 0.4715, 0.5375, 0.9004], ["O", 0.0468, 0.273, 0.9538], ["Hf", 0.1591, 0.5095, 0.7496], ["O", 0.7216, 0.635, 0.6246], ["Hf", 0.1896, 0.175, 0.6999], ["Hf", 0.6141, 0.8996, 0.9096], ["Ga", 0.0999, 0.7771, 0.8216], ["O", 0.5652, 0.246, 0.5336], ["O", 0.565, 0.5532, 0.6909], ["Ga", 0.7481, 0.643, 0.5049], ["O", 0.1697, 0.4771, 0.5269], ["O", 0.3265, 0.1374, 0.5444], ["O", 0.8692, 0.8781, 0.9878], ["O", 0.3593, 0.3839, 0.5577], ["Hf", 0.7062, 0.8247, 0.6581], ["Ga", 0.4663, 0.4385, 0.7253], ["O", 0.6063, 0.1007, 0.8801], ["O", 0.7163, 0.4813, 0.5254], ["Ga", 0.2391, 0.2935, 0.524]]}, "definitions": "The barrier for holes is the channel's valence edge less the insulator's, and that for electrons is the insulator's conduction edge less the channel's. By our own rule, the glass's valence edge passes over one filled level for every 20 anions, which in oxides usually puts it 0.2 to 0.7 eV under the highest, and with nitrogen can put it further. Its conduction edge passes over up to as many empty levels that are spread over fewer than ten atoms.", "notes_on_the_results": {"why_null": "Most of this design's stacks have no gap, so charge can cross their interfaces and pin the line-up. The mean barriers are left null, as are those of each stack with no gap."}, "run_times": ["r²SCAN and HSE06 on the channel's crystal in our DFT code (8 atoms): 26 s on 16 vCPUs (Intel Xeon).", "melt, quench and vibrations of the glass with PET-MAD, 6 runs (108 atoms): 5,828 to 6,264 s each on 4 vCPUs (AMD EPYC).", "r²SCAN relaxation of the glass in our DFT code, 6 runs (108 atoms): 236 to 1,474 s each on 16 vCPUs (AMD EPYC, Intel Xeon).", "levels of the glass in our DFT code, once with HSE06 and twice with dielectric-dependent PBE0, 6 runs (108 atoms): 441 to 980 s each on 16 vCPUs (AMD EPYC, Intel Xeon).", "melt and quench of the insulator on the channel with PET-MAD, 10 runs (231 atoms): 1,062 to 1,667 s each on 16 vCPUs (AMD EPYC).", "r²SCAN relaxation of the stack in our DFT code, 10 runs (231 atoms): 153 to 307 s each on 16 vCPUs (AMD EPYC, Intel Xeon)."]}